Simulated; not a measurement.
{"formula": "Y2GeAt2", "space_group": "R-3m", "property": "effective masses", "method": {"name": "r²SCAN+rVV10 without spin–orbit coupling or phonons, as the bare bands' conductivity masses, averaged over each edge's carriers at 300 K", "program": "The DFT code and BoltzTraP2 26.3.1", "known_error": "Without spin–orbit coupling, masses in compounds of Tl, Pb, Bi, Po or At can be far off, and in our tests on two lead chalcogenides were about four times the measured ones or more."}, "notes": ["A carrier's mass is the harmonic mean over directions.", "The distance to the next band is the least at one k-point, among the states within 0.1 eV of the edge.", "Spin–orbit coupling on its heavy atoms can change the masses markedly.", "Spin–orbit coupling splits a degenerate valence top, and can make the holes' density-of-states mass lighter.", "Coordinates of k are in the reciprocal axes of the conventional cell.", "The remaining notes are on the crystal's structure and ground state.", "Nearly all the compounds of At from which the hull is built are copies of like elements' compounds, so a missing competing phase is likelier than usual.", "Spin–orbit coupling, left out unless a result names it, is strong in At. In our r²SCAN tests it raised four astatides' formation energies by 0.2 eV per At atom, lowered KAtF₄'s by as much, and narrowed the astatides' gaps by up to 0.9 eV.", "With spin–orbit coupling a gap in r²SCAN+rVV10 is usually too narrow, so it needn't be nearer the real one than the gap without."], "caution": "Some of these results are doubtful; see the notes after them.", "structure": {"cell": {"a": 4.255, "c": 32.392}, "sites": [["Y", "6c", 0, 0, 0.3807], ["Ge", "3a", 0, 0, 0], ["At", "6c", 0, 0, 0.2207]], "relaxed_in": "r²SCAN+rVV10", "starting_structure": "a guess, made by putting other elements into another crystal's structure, with its cell estimated from like compounds, by learned potentials and a fit to DFT's volumes"}, "values": {"electron_mass_mₑ": 0.4, "electron_masses_by_direction_mₑ": {"in the ab plane": 0.27, "along c": 7.7}, "electron_density_of_states_mass_mₑ": 1.8, "effective_density_of_conduction_states_at_300_K_per_cm3": 6.2e+19, "conduction_bottom_at": "zone-boundary point k = (0.5, 0, 0.5)", "distance_to_the_next_conduction_band_eV": 2.36, "hole_mass_mₑ": 0.74, "hole_masses_by_direction_mₑ": {"in the ab plane": 0.52, "along c": 4.9}, "hole_density_of_states_mass_mₑ": 1.5, "effective_density_of_valence_states_at_300_K_per_cm3": 4.7e+19, "valence_top_at": "Γ", "distance_to_the_next_valence_band_eV": 0.0}, "ground_state": {"method": "r²SCAN+rVV10", "program": "dft", "energy_above_hull_meV_per_atom": 0, "magnetic_order": "none"}, "notes_on_the_results": {"notes": ["Two bands meet at the valence top, to within 5 meV.", "Spin–orbit coupling may invert these bands, which would make these masses false.", "The remaining notes are on the crystal's structure and ground state.", "In r²SCAN+rVV10, a gap as narrow as this crystal's is often half the real one, or less.", "Spin–orbit coupling takes the ground state's density of states at the Fermi level from 0.00 to 0.03 per eV per atom."]}, "run_times": {"this_property": ["r²SCAN+rVV10 single point with band energies (5 atoms, 169 k-points, bands at 48 k-points): 20 s on 4 vCPUs (Intel Xeon).", "r²SCAN+rVV10 single point with band energies, 5 runs (5 atoms, 169 k-points): from 12 s to 32 s (both of those: bands at 320 k-points) on 16 vCPUs (Intel Xeon), summing to 94 s.", "BoltzTraP2, band interpolation and Boltzmann transport (5 atoms, 3 bands, 716 irreducible k-points): 36 s on 4 vCPUs (AMD EPYC).", "Together these used 29 vCPU-minutes."]}}